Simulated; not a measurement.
{"material": "SrSi on O-terminated diamond(110)", "family": "contacts to diamond", "design": {"semiconductor": "diamond", "face": "(110)", "contact": "SrSi", "termination": "O"}, "name": "SrSi on O-terminated diamond(110)", "semiconductor": "diamond", "semiconductor_face": "(110)", "contact": "SrSi", "contact_structure": "relaxed from COD 1538529", "contact_space_group": "Cmcm", "spin": "none, so any magnetic order is left out", "terminating_element": "O", "segregated_element": null, "method": "Periodic cells of alternating semiconductor and contact, each with two interfaces and its own orientation of the contact, which takes the strain. The learned potential PET-MAD chose each cell's endings and arrangement. Our DFT code then relaxed all but the semiconductor's middle in r²SCAN (PAW, 480 eV). A barrier joins r²SCAN's Fermi level to the bulk's HSE06 band edges through the electrostatic potential in that middle, with spin–orbit coupling in the valence edge. It and the interface energy are means of the cell's two interfaces. The interface energy is against the bulk semiconductor and the strained contact, whose strain energy is the learned potential's, at the chemical potentials given, which are in the middle of any range that is left free, and against the pure element for any added atoms. That with no reservoir has each cell at the potentials that favour it least, of those that the two crystals allow. A relaxation has settled once its forces are under 0.12 eV/Å and the next step promises under 0.03 eV, or once they are under 0.35 eV/Å and two steps have gained under 0.03 eV.", "check_against_measurements": {"summary": "This method failed its comparison with measurements on such contacts. Against published hole barriers of 38 contacts on bare or terminated diamond, it was 0.62 eV off (root mean square), and 0.31 eV too high on average. The difference between two contacts or terminations was 0.66 eV off, which ties with the 0.67 eV of predicting none. Compounds and interface energies are unchecked. That comparison came before terminated faces were made to keep their order, and a rerun of most of those cases was no better. The calculated gap is 5.30 eV, against a measured 5.47 (as quoted by Baumann and Nemanich, Journal of Applied Physics 83, 2072, 1998). So these values are this method's, and aren't known to be a real contact's.", "properties": {}}, "notes": ["with one cell, the barrier is that of the arrangement found, and another search could give a different one", "the interface energy includes the added atoms' binding, against their own gas or crystal, so it can be negative", "every interface is clean and at 0 K; the search lets the outer 3 to 4 Å of each crystal mix, which for a reactive metal can take up most or all of the contact, as that may be only 11 Å thick", "the search is short and can miss the lowest arrangement, and the barriers have no image lowering or band bending", "the k-mesh is shifted to leave out the zone's centre, so states at a band's very edge aren't sampled; a negative barrier means that the Fermi level lies in the band, and its size is rough", "VASP supplied the band edges' small steps from the k-mesh to the true extrema, and the spin–orbit shift", "each face has one terminating atom for each of its outer atoms, and the search favoured arrangements that keep that layer on it under the contact"], "electron_barrier_eV": 1.55, "hole_barrier_eV": 3.74, "hse06_band_gap_eV": 5.3, "interface_energy_J_per_m2": -1.55, "interface_energy_with_no_reservoir_J_per_m2": -1.55, "values_are": "means over the cells", "cells_without_a_result": 0, "barrier_standard_error_eV": 0.52, "barrier_standard_error_is": "from the 0.52 eV by which such a contact's cells usually scatter", "chemical_potentials_against_the_elements_eV": {"C": 0.0, "Sr": -0.55, "Si": -0.55}, "cells": [{"contact_face": "(021)", "contact_strains_percent": [4.4, 2.3], "area_angstrom2": 35.9, "formula": "C112O16Si8Sr8", "electron_barrier_eV": 1.55, "hole_barrier_eV": 3.74, "interface_energy_J_per_m2": -1.55, "k_mesh": [6, 4, 1], "largest_force_eV_per_angstrom": 0.195, "relaxation_settled": true, "thickest_mixed_layer_angstrom": 0.0, "contact_atoms": 16, "contact_atoms_over_3.6_angstrom_from_the_semiconductors": 10, "structure_from_the_learned_potential": {"lattice_angstrom": [[-5.035, 0.0, 0.0], [-2.518, -7.121, 0.0], [-0.007, 1.482, 32.433]], "species": ["Si", "Si", "Sr", "Sr", "Si", "O", "O", "O", "O", "O", "O", "O", "O", "C", "C", "C", "C", "C", "C", "C", "C", "C", "C", "C", "C", "C", "C", "C", "C", "C", "C", "C", "C", "C", "C", "C", "C", "C", "C", "C", "C", "C", "C", "C", "C", "C", "C", "C", "C", "C", "C", "C", "C", "C", "C", "C", "C", "C", "C", "C", "C", "C", "C", "C", "C", "C", "C", "C", "C", "C", "C", "C", "C", "C", "C", "C", "C", "C", "C", "C", "C", "C", "C", "C", "C", "C", "C", "C", "C", "C", "C", "C", "C", "C", "C", "C", "C", "C", "C", "C", "C", "C", "C", "C", "C", "C", "C", "C", "C", "C", "C", "C", "C", "C", "C", "C", "C", "C", "C", "C", "C", "C", "C", "C", "C", "O", "O", "O", "O", "O", "O", "O", "O", "Si", "Sr", "Sr", "Si", "Si", "Sr", "Sr", "Si", "Si", "Sr", "Sr"], "cartesian_positions_angstrom": [[-1.414, 0.002, -13.364], [-3.871, -4.664, -12.627], [-1.376, -2.802, -11.427], [-6.491, -6.737, -11.295], [-3.79, -4.609, -10.299], [-5.002, -3.772, -9.611], [-3.83, -6.034, -9.594], [-2.508, -3.925, -9.538], [-3.343, -1.975, -9.404], [-2.947, -0.622, -9.37], [-6.298, -5.704, -9.33], [-1.157, -1.771, -9.236], [-5.132, -0.84, -9.236], [-4.973, -3.426, -8.227], [-3.853, -6.353, -8.212], [-2.453, -3.491, -8.183], [-6.364, -6.267, -8.134], [-3.675, -2.607, -8.121], [-1.185, -2.612, -8.094], [-2.624, -0.037, -8.083], [-0.082, -0.045, -8.06], [-3.796, -5.344, -7.0], [-5.024, -4.457, -7.006], [-2.508, -4.47, -6.982], [-6.309, -5.336, -6.937], [-3.766, -1.766, -6.878], [-2.525, -0.914, -6.878], [-1.252, -1.79, -6.844], [-5.051, -0.905, -6.852], [-5.032, -3.576, -5.687], [-3.783, -6.227, -5.675], [-2.528, -3.58, -5.679], [-6.295, -6.217, -5.658], [-3.778, -2.689, -5.655], [-5.04, -7.114, -5.65], [-1.264, -2.698, -5.636], [-2.519, -7.111, -5.639], [-3.781, -5.336, -4.414], [-5.037, -4.453, -4.415], [-2.521, -4.456, -4.411], [-6.295, -5.341, -4.404], [-2.522, -0.893, -4.395], [-3.785, -1.783, -4.402], [-5.042, -0.886, -4.393], [-1.262, -1.786, -4.393], [-5.036, -3.561, -3.147], [-6.294, -6.231, -3.147], [-2.518, -3.561, -3.147], [-3.777, -6.231, -3.147], [-2.518, 0.0, -3.147], [-3.777, -2.67, -3.147], [0.0, 0.0, -3.147], [-1.259, -2.67, -3.147], [-3.777, -1.78, -1.888], [-5.036, -4.451, -1.888], [-1.259, -1.78, -1.888], [-2.518, -4.451, -1.888], [-3.777, -5.341, -1.888], [-2.518, -0.89, -1.888], [-6.294, -5.341, -1.888], [-5.036, -0.89, -1.888], [-2.518, 0.0, -0.629], [-3.777, -2.67, -0.629], [0.0, 0.0, -0.629], [-1.259, -2.67, -0.629], [-2.518, -3.561, -0.629], [-3.777, -6.231, -0.629], [-5.036, -3.561, -0.629], [-6.294, -6.231, -0.629], [-3.777, -5.341, 0.629], [-2.518, -0.89, 0.629], [-6.294, -5.341, 0.629], [-5.036, -0.89, 0.629], [-1.259, -1.78, 0.629], [-2.518, -4.451, 0.629], [-3.777, -1.78, 0.629], [-5.036, -4.451, 0.629], [-2.518, -3.561, 1.888], [-3.777, -6.231, 1.888], [-5.036, -3.561, 1.888], [-6.294, -6.231, 1.888], [0.0, 0.0, 1.888], [-1.259, -2.67, 1.888], [-2.518, 0.0, 1.888], [-3.777, -2.67, 1.888], [-1.259, -1.78, 3.147], [-2.518, -4.451, 3.147], [-3.777, -1.78, 3.147], [-5.036, -4.451, 3.147], [-6.294, -5.341, 3.147], [-5.036, -0.89, 3.147], [-3.777, -5.341, 3.147], [-2.518, -0.89, 3.147], [-3.776, -6.226, 4.392], [-2.521, -7.127, 4.393], [-2.518, 0.001, 4.399], [-6.299, -6.232, 4.399], [-3.775, -2.677, 4.401], [-2.514, -3.557, 4.413], [-5.038, -3.558, 4.41], [-1.259, -2.675, 4.415], [-5.034, -0.902, 5.64], [-3.778, -5.319, 5.637], [-2.522, -0.902, 5.65], [-6.293, -5.325, 5.652], [-3.777, -1.798, 5.651], [-2.513, -4.441, 5.681], [-5.039, -4.438, 5.674], [-1.264, -1.784, 5.677], [-3.769, -6.224, 6.846], [-2.532, -7.105, 6.85], [-5.044, -7.094, 6.872], [-6.284, -6.244, 6.879], [-3.792, -2.676, 6.936], [-5.023, -3.548, 6.977], [-2.505, -3.557, 7.0], [-1.273, -2.676, 6.996], [-5.117, -0.845, 8.055], [-3.695, -5.396, 8.089], [-2.623, -0.849, 8.078], [-6.188, -5.399, 8.116], [-3.843, -1.742, 8.132], [-4.966, -4.521, 8.178], [-1.335, -1.657, 8.202], [-2.448, -4.583, 8.224], [-0.093, -0.048, 9.227], [-3.668, -6.241, 9.229], [-3.774, -2.305, 9.328], [-2.958, -0.258, 9.361], [-5.853, -6.024, 9.404], [-5.02, -4.07, 9.531], [-1.305, -1.972, 9.588], [-2.482, -4.231, 9.607], [-1.269, -3.397, 10.296], [-3.976, -1.272, 11.293], [-3.886, -5.203, 11.423], [-1.354, -3.345, 12.625], [-1.417, -0.889, 13.364], [-6.427, -6.142, 14.529], [-3.899, -2.786, 14.678], [-1.391, -0.908, 15.848], [-3.906, -5.614, 16.592], [-1.382, -3.735, 17.758], [-3.913, -0.38, 17.911]]}, "structure_relaxed_in_r2scan": {"lattice_angstrom": [[-5.035, 0.0, 0.0], [-2.518, -7.121, 0.0], [-0.029, 1.622, 32.561]], "species": ["Si", "Si", "Sr", "Sr", "Si", "O", "O", "O", "O", "O", "O", "O", "O", "C", "C", "C", "C", "C", "C", "C", "C", "C", "C", "C", "C", "C", "C", "C", "C", "C", "C", "C", "C", "C", "C", "C", "C", "C", "C", "C", "C", "C", "C", "C", "C", "C", "C", "C", "C", "C", "C", "C", "C", "C", "C", "C", "C", "C", "C", "C", "C", "C", "C", "C", "C", "C", "C", "C", "C", "C", "C", "C", "C", "C", "C", "C", "C", "C", "C", "C", "C", "C", "C", "C", "C", "C", "C", "C", "C", "C", "C", "C", "C", "C", "C", "C", "C", "C", "C", "C", "C", "C", "C", "C", "C", "C", "C", "C", "C", "C", "C", "C", "C", "C", "C", "C", "C", "C", "C", "C", "C", "C", "C", "C", "C", "O", "O", "O", "O", "O", "O", "O", "O", "Si", "Sr", "Sr", "Si", "Si", "Sr", "Sr", "Si", "Si", "Sr", "Sr"], "cartesian_positions_angstrom": [[-1.33, -0.117, -13.45], [-3.84, -4.672, -12.631], [-1.331, -2.798, -11.505], [-6.416, -6.716, -11.366], [-3.776, -4.6, -10.359], [-4.989, -3.789, -9.598], [-3.828, -6.004, -9.561], [-2.503, -3.924, -9.538], [-3.356, -1.974, -9.394], [-2.938, -0.625, -9.371], [-6.303, -5.692, -9.307], [-1.152, -1.794, -9.236], [-5.132, -0.828, -9.228], [-4.957, -3.442, -8.244], [-3.857, -6.337, -8.21], [-2.447, -3.499, -8.201], [-6.365, -6.264, -8.142], [-3.662, -2.609, -8.121], [-1.17, -2.62, -8.102], [-2.63, -0.038, -8.094], [-0.094, -0.048, -8.067], [-3.796, -5.331, -7.003], [-5.029, -4.45, -7.001], [-2.507, -4.461, -6.979], [-6.312, -5.333, -6.939], [-3.759, -1.765, -6.88], [-2.522, -0.907, -6.881], [-1.248, -1.783, -6.855], [-5.044, -0.904, -6.852], [-5.036, -3.574, -5.685], [-3.778, -6.222, -5.688], [-2.522, -3.57, -5.68], [-6.294, -6.216, -5.662], [-3.78, -2.686, -5.658], [-5.035, -7.109, -5.655], [-1.26, -2.688, -5.647], [-2.518, -7.11, -5.644], [-3.774, -5.34, -4.419], [-5.032, -4.458, -4.414], [-2.517, -4.453, -4.414], [-6.293, -5.341, -4.406], [-2.516, -0.889, -4.4], [-3.777, -1.781, -4.403], [-5.036, -0.886, -4.396], [-1.257, -1.785, -4.396], [-5.036, -3.561, -3.147], [-6.294, -6.231, -3.147], [-2.518, -3.561, -3.147], [-3.777, -6.231, -3.147], [-2.518, 0.0, -3.147], [-3.777, -2.67, -3.147], [0.0, 0.0, -3.147], [-1.259, -2.67, -3.147], [-3.777, -1.78, -1.888], [-5.036, -4.451, -1.888], [-1.259, -1.78, -1.888], [-2.518, -4.451, -1.888], [-3.777, -5.341, -1.888], [-2.518, -0.89, -1.888], [-6.294, -5.341, -1.888], [-5.036, -0.89, -1.888], [-2.518, 0.0, -0.629], [-3.777, -2.67, -0.629], [0.0, 0.0, -0.629], [-1.259, -2.67, -0.629], [-2.518, -3.561, -0.629], [-3.777, -6.231, -0.629], [-5.036, -3.561, -0.629], [-6.294, -6.231, -0.629], [-3.777, -5.341, 0.629], [-2.518, -0.89, 0.629], [-6.294, -5.341, 0.629], [-5.036, -0.89, 0.629], [-1.259, -1.78, 0.629], [-2.518, -4.451, 0.629], [-3.777, -1.78, 0.629], [-5.036, -4.451, 0.629], [-2.518, -3.561, 1.888], [-3.777, -6.231, 1.888], [-5.036, -3.561, 1.888], [-6.294, -6.231, 1.888], [0.0, 0.0, 1.888], [-1.259, -2.67, 1.888], [-2.518, 0.0, 1.888], [-3.777, -2.67, 1.888], [-1.259, -1.78, 3.147], [-2.518, -4.451, 3.147], [-3.777, -1.78, 3.147], [-5.036, -4.451, 3.147], [-6.294, -5.341, 3.147], [-5.036, -0.89, 3.147], [-3.777, -5.341, 3.147], [-2.518, -0.89, 3.147], [-3.776, -6.226, 4.396], [-2.518, -7.124, 4.395], [-2.518, 0.0, 4.401], [-6.296, -6.228, 4.405], [-3.776, -2.675, 4.403], [-2.516, -3.558, 4.417], [-5.038, -3.558, 4.414], [-1.259, -2.674, 4.417], [-5.036, -0.901, 5.642], [-3.781, -5.325, 5.648], [-2.519, -0.902, 5.656], [-6.298, -5.332, 5.665], [-3.777, -1.796, 5.656], [-2.517, -4.444, 5.686], [-5.043, -4.444, 5.679], [-1.262, -1.787, 5.683], [-3.765, -6.233, 6.852], [-2.528, -7.112, 6.853], [-5.04, -7.104, 6.882], [-6.279, -6.252, 6.887], [-3.794, -2.678, 6.935], [-5.024, -3.552, 6.977], [-2.51, -3.562, 7.0], [-1.277, -2.68, 6.998], [-5.128, -0.847, 8.068], [-3.69, -5.397, 8.1], [-2.628, -0.857, 8.093], [-6.181, -5.404, 8.124], [-3.844, -1.752, 8.141], [-4.965, -4.515, 8.198], [-1.338, -1.68, 8.212], [-2.443, -4.574, 8.242], [-0.092, -0.064, 9.226], [-3.672, -6.226, 9.23], [-3.778, -2.325, 9.306], [-2.944, -0.279, 9.372], [-5.872, -6.048, 9.394], [-5.023, -4.091, 9.535], [-1.308, -2.01, 9.564], [-2.473, -4.227, 9.595], [-1.261, -3.417, 10.359], [-3.921, -1.305, 11.365], [-3.854, -5.229, 11.499], [-1.318, -3.358, 12.63], [-1.396, -0.79, 13.447], [-6.39, -6.107, 14.547], [-3.869, -2.733, 14.748], [-1.325, -0.847, 15.932], [-3.914, -5.567, 16.623], [-1.368, -3.684, 17.808], [-3.885, -0.304, 18.013]]}}], "run_times": ["structure search with the learned potential PET-MAD, 2 runs (140 to 144 atoms): 1,145 to 1,321 s each on 16 vCPUs (AMD EPYC).", "r²SCAN relaxation in our DFT code (144 atoms): 203 s on 16 vCPUs (AMD EPYC).", "r²SCAN single point in our DFT code (144 atoms): 305 s on 16 vCPUs (Intel Xeon)."]}